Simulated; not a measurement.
{"formula": "Ba2Mn(HPO4)2(H2PO4)2", "space_group": "P2_1/c", "property": "orbital make-up of the electronic states", "method": {"name": "r²SCAN+U (U = 1.7 eV on Mn), with Löwdin's projections of the states", "program": "our DFT code", "known_error": "In our tests on eleven compounds of Cr to Ni, VASP's U, which acts on other orbitals than our DFT code's, gave the d states 1 to 9 points more of the valence edge, in one made the lowest empty state another band's, and moved the d states' centre up by up to 0.4 eV and the anion's p down by up to 0.6 in the five where those were compared, while another choice of orbitals often changes a share by 10 to 60% of itself."}, "notes": ["Our DFT code projects the states on free atoms' orbitals, made orthogonal by Löwdin's method, and our own script averages over energy, so counts and shares are approximate.", "A shell's centre is the mean energy of the middle 80% of its filled states, over all its element's atoms, and its marks are the means around their 10% and 90% points. Its count includes its share of the bonds, so a formally empty shell has one too.", "Energies are from the valence-band top, and states are counted down to −12 eV, or −17 for Ba 5p. A shell may have gaps between its marks, so its centre is a mean and needn't be a level. Weight in a distant band can pull a mark far out, and the centre too.", "The U lowers the filled states of the shell that it acts on and raises the empty ones, so these figures depend on its size.", "The shares of the highest filled and the lowest empty state are means over any states that are degenerate with them. Those within 0.3 eV can differ, since a flatter band nearby can outweigh that state.", "The empty d shell of Ba is projected on for the shares, and not for the counts.", "The d shell of Ba is wide enough to take in part of the neighbours' states, so its weight in the filled states can be too high.", "These states are calculated without spin–orbit coupling, which would split Ba 5p.", "The remaining notes are on the crystal's structure and ground state.", "In our tests on oxides of divalent Mn or Ni, the gap in r²SCAN with a U was mostly too narrow, by up to 1.8 eV.", "r²SCAN+U can choose the wrong magnetic order, or give one to a crystal that really has none."], "caution": "Some of these results are doubtful; see the notes after them.", "values": {"filled_shells": {"Ba 5p": {"electrons_per_atom": 6.0, "centre_eV": -11.37, "lower_mark_eV": -11.5, "upper_mark_eV": -10.0}, "Mn 3d": {"electrons_per_atom": 5.1, "centre_eV": -1.72, "lower_mark_eV": -4.5, "upper_mark_eV": -0.1}, "H 1s": {"electrons_per_atom": 0.4, "centre_eV": -8.88, "lower_mark_eV": -10.4, "upper_mark_eV": -5.3}, "P 3p": {"electrons_per_atom": 1.1, "centre_eV": -6.26, "lower_mark_eV": -9.2, "upper_mark_eV": -3.6}, "O 2p": {"electrons_per_atom": 5.1, "centre_eV": -4.02, "lower_mark_eV": -8.2, "upper_mark_eV": -1.7}}, "shares_within_0.3_eV_of_the_valence_band_top_percent": {"Mn 3d": 59, "O 2p": 34, "P 3p": 1, "the rest": 5}, "shares_within_0.3_eV_of_the_conduction_band_bottom_percent": {"H 1s": 7, "O 2p": 3, "Ba 5d": 2, "P 3p": 1, "Mn 3d": 1, "the rest": 86}, "shares_of_the_highest_filled_state_percent": {"Mn 3d": 59, "O 2p": 35, "P 3p": 1, "the rest": 5}, "shares_of_the_lowest_empty_state_percent": {"H 1s": 7, "O 2p": 2, "Ba 5d": 2, "P 3p": 1, "the rest": 89}, "other_spins_edge_below_the_valence_band_top_eV": 1.31, "other_spins_edge_above_the_conduction_band_bottom_eV": 0.17, "top_and_bottom_have_opposite_spins": false}, "structure": {"cell": {"a": 5.417, "b": 10.125, "c": 12.181, "beta": 99.88}, "sites": [["Ba", "4e", 0.133, 0.1498, 0.3226], ["Mn", "2a", 0, 0, 0], ["H", "4e", 0.2997, 0.5385, 0.0702], ["H", "4e", 0.3828, 0.6778, 0.7547], ["H", "4e", 0.4244, 0.1791, 0.0584], ["P", "4e", 0.2389, 0.7, 0.9477], ["P", "4e", 0.4194, 0.0116, 0.8069], ["O", "4e", 0.0784, 0.7168, 0.5106], ["O", "4e", 0.1603, 0.6953, 0.8225], ["O", "4e", 0.1824, 0.0106, 0.8573], ["O", "4e", 0.2386, 0.5514, 0.9872], ["O", "4e", 0.3504, 0.0501, 0.1195], ["O", "4e", 0.3801, 0.5584, 0.1937], ["O", "4e", 0.4746, 0.1627, 0.7868], ["O", "4e", 0.4745, 0.2382, 0.5212]], "relaxed_in": "r²SCAN+U (U = 1.7 eV on Mn)", "starting_structure": "a measured one from the Crystallography Open Database"}, "ground_state": {"method": "r²SCAN+U", "program": "our DFT code", "energy_above_hull_meV_per_atom": 0, "magnetic_order": "ferromagnetic", "kind_of_order_is_decided_in_this_method": false}, "notes_on_the_results": {"notes": ["What a shell has below the lowest energy that is counted, as in the 2s bands of N, O and F, is left out, so its count can be short. That limit may run through a band here, so the marks and centres of H 1s may depend on it.", "The highest energy at which Ba 5p holds most of the states is −11.21 eV, and the next band begins 0.65 eV above that.", "The rest of the states lies in shells that aren't named, such as most elements' outer s, or in no orbital, as between the atoms. At the conduction-band bottom it is so large that the named shells are a poor description. Most metals' empty p shells aren't projected on, so their neighbours' counts and shares take in part of that weight.", "The remaining notes are on the crystal's structure and ground state.", "The magnetic order is undecided, since the lowest states are too close to rank with confidence.", "The gap depends on the order: in r²SCAN+U and on the same k-points, another state, with opposed spins and no net moment, has a gap that is 0.12 eV wider."]}, "run_times": {"this_property": ["Our DFT code, r²SCAN+U single point with density of states, 2 runs (58 atoms, 45 k-points, 330-point k-mesh for the density of states, spin-polarised): 6.3 to 7.0 min each on 16 vCPUs (AMD EPYC).", "Of these, the runs added for the analysis of the shells (methods run: r²SCAN+U) used 1.7 vCPU-hours.", "Of these, the runs added for the analysis of the band edges (methods run: r²SCAN+U) used 1.9 vCPU-hours.", "A calculation may also rest on runs that weren't added for it."]}}